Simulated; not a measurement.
{"material": "amorphous Fe₈₀B₈Si₇P₅", "nominal_atomic_percent": {"B": 8.0, "Fe": 80.0, "P": 5.0, "Si": 7.0}, "how_its_cells_were_made": "The learned potential PET-OMat-S 1.0 cooled 4 melts of about 100 atoms (starting temperature 2300 to 2700 K) at 64 to 74 K/ps, with its pressure corrected to DFT's, to 45% of their starting temperature, and then to 300 K in a few ps. VASP, in r²SCAN at one k-point, with collinear spin from a ferromagnetic start, then relaxed each glass's atoms and volume at 0 K. So fast a quench leaves more disorder than a real glass has, and the composition may really crystallise or unmix.", "cell": "Number 4 of 4. One cell's values scatter about the glass's.", "atoms_in_the_cell": {"B": 9, "Fe": 82, "P": 5, "Si": 7}, "structure": {"method": "A learned potential's quench, relaxed in r²SCAN by VASP.", "cubic_cell_side_angstrom": 10.535, "positions_angstrom": {"B": [[7.26, 6.63, 6.18], [6.43, 4.71, 1.47], [2.55, 10.29, 0.15], [9.59, 10.28, 8.68], [4.94, 8.68, 9.06], [5.56, 0.39, 1.12], [8.05, 5.58, 1.66], [9.56, 1.39, 5.94], [0.38, 8.53, 6.44]], "Fe": [[9.94, 5.07, 0.63], [5.04, 1.1, 5.54], [1.22, 0.73, 1.79], [4.43, 9.12, 0.56], [4.97, 1.5, 7.92], [8.3, 10.0, 3.71], [9.44, 1.75, 9.88], [4.8, 8.9, 5.36], [8.71, 7.33, 0.71], [4.18, 3.59, 6.58], [9.91, 8.36, 4.55], [2.77, 2.06, 5.38], [8.54, 9.74, 10.31], [0.47, 9.98, 10.41], [0.78, 6.52, 5.28], [1.42, 9.74, 7.87], [2.37, 8.06, 9.7], [3.15, 5.7, 8.35], [2.04, 4.95, 10.47], [0.23, 5.99, 9.05], [10.28, 8.33, 8.79], [8.07, 3.49, 0.94], [7.07, 9.41, 1.57], [9.96, 6.32, 2.83], [9.38, 9.94, 6.54], [9.29, 7.25, 6.8], [2.24, 8.55, 5.4], [7.37, 8.58, 5.64], [4.16, 8.51, 2.89], [8.91, 2.82, 7.48], [0.77, 7.12, 0.82], [3.29, 6.59, 1.3], [0.07, 1.24, 7.81], [6.05, 10.39, 9.63], [1.53, 7.12, 7.41], [0.35, 2.87, 1.08], [3.69, 8.25, 7.49], [3.15, 10.51, 3.99], [1.65, 7.46, 3.26], [4.56, 1.75, 10.36], [3.58, 10.31, 8.92], [7.72, 5.08, 7.58], [8.61, 5.86, 4.93], [6.1, 2.91, 4.44], [7.95, 7.44, 3.07], [4.71, 4.61, 2.78], [0.72, 3.48, 8.8], [7.17, 4.76, 3.35], [10.04, 1.12, 3.86], [2.41, 1.8, 7.66], [2.16, 9.0, 1.61], [7.08, 5.52, 10.16], [9.99, 8.91, 2.02], [1.9, 4.45, 6.78], [5.73, 0.47, 3.24], [5.74, 2.66, 1.78], [7.85, 1.98, 3.05], [7.53, 0.95, 5.57], [6.56, 2.92, 6.88], [10.07, 4.88, 6.91], [8.58, 3.28, 5.16], [3.65, 0.65, 1.76], [4.65, 6.77, 9.8], [0.53, 2.73, 5.87], [2.81, 4.33, 4.41], [7.29, 1.24, 0.56], [1.89, 1.63, 10.02], [5.91, 6.83, 1.66], [2.99, 3.23, 1.41], [4.83, 4.53, 0.18], [0.96, 0.21, 5.66], [9.45, 3.89, 2.87], [7.85, 9.05, 8.06], [7.74, 0.89, 8.25], [3.66, 6.27, 5.96], [1.41, 4.94, 2.4], [6.64, 8.05, 10.05], [3.51, 3.42, 9.03], [5.87, 6.81, 4.48], [6.68, 2.9, 9.38], [6.05, 4.96, 5.78], [5.89, 7.11, 7.61]], "P": [[0.14, 4.55, 4.61], [8.94, 4.07, 9.34], [6.28, 8.84, 3.61], [3.7, 6.41, 3.66], [1.03, 9.72, 3.55]], "Si": [[5.77, 9.83, 7.27], [1.39, 2.58, 3.36], [5.44, 4.81, 8.3], [9.34, 0.69, 1.57], [3.27, 10.43, 6.48], [4.03, 2.29, 3.46], [8.39, 6.94, 8.9]]}}, "density": {"method": "The volume that VASP's r²SCAN gave after the learned potential's quench.", "known_error": "Against 31 measured amorphous metals it was 3% high on average, and its root-mean-square error in a change was 9%.", "g_per_cm3": 7.14}}